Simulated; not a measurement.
{"formula": "CsNiRhBr6", "space_group": "P312", "property": "Bader charges", "method": {"name": "r²SCAN+U+rVV10 (U = 2.4 eV on Ni), with Bader's analysis of the density", "program": "our DFT code", "known_error": "In our tests on over 100 crystals, our DFT code's and VASP's mean charges of an element differed by 0.01 e in the median, and by about 0.3 e at most, in perchlorates, where our DFT code's match a calculation with all the electrons."}, "notes": ["A Bader charge is not an oxidation state: in a salt it's usually smaller, and in an alloy it also counts how the atoms share the space.", "Our own script averages the atoms' charges, and gives any maximum of the density on a bond between two like atoms of a non-metal or metalloid to those atoms.", "The remaining notes are on the crystal's structure and ground state.", "In our tests on five chlorides and bromides, the gap in r²SCAN with a U was up to 1.5 eV too narrow.", "r²SCAN+U+rVV10 can choose the wrong magnetic order, or give one to a crystal that really has none."], "caution": "The crystal's structure or ground state is in some doubt; see the notes after the results.", "structure": {"cell": {"a": 6.469, "c": 8.212}, "sites": [["Cs", "1a", 0, 0, 0], ["Ni", "1d", "1/3", "2/3", 0.5], ["Rh", "1f", "2/3", "1/3", 0.5], ["Br", "6l", 0.3628, 0.0069, 0.3268]], "relaxed_in": "r²SCAN+U+rVV10 (U = 2.4 eV on Ni)", "starting_structure": "a calculated one from the Alexandria database"}, "values": {"mean_charges_e": {"Cs": 0.87, "Ni": 1.02, "Rh": 0.74, "Br": -0.44}, "mean_basin_volumes_Å3": {"Cs": 39.3, "Ni": 11.1, "Rh": 14.5, "Br": 33.6}}, "ground_state": {"method": "r²SCAN+U+rVV10", "program": "our DFT code", "energy_above_hull_meV_per_atom": 63, "magnetic_order": "ferromagnetic", "kind_of_order_is_decided_in_this_method": false}, "notes_on_the_results": {"notes": ["The basins leave out 10% of the cell, where the density is under 0.001 electrons per bohr³.", "The remaining notes are on the crystal's structure and ground state.", "The magnetic order is undecided, since the lowest states are too close to rank with confidence."]}, "run_times": {"this_property": ["Our DFT code, r²SCAN+U+rVV10 single point with Bader charges (9 atoms, 150 k-points, spin-polarised): 1.9 min on 4 vCPUs (Intel Xeon)."]}}